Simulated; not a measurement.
{"formula": "Ba5P4", "space_group": "Cmce", "property": "Bader charges", "method": {"name": "r²SCAN+rVV10, with Bader's analysis of the density", "program": "our DFT code", "known_error": "In our tests on over 100 crystals, our DFT code's and VASP's mean charges of an element differed by 0.01 e in the median, and by about 0.3 e at most, in perchlorates, where our DFT code's match a calculation with all the electrons."}, "notes": ["Sites are numbered by element in the order of the structure's list, and are given only where an element's atoms differ by 0.05 e or more.", "A Bader charge is not an oxidation state: in a salt it's usually smaller, and in an alloy it also counts how the atoms share the space.", "Our own script averages the atoms' charges, and gives any maximum of the density on a bond between two like atoms of a non-metal or metalloid to those atoms.", "The remaining notes are on the crystal's structure and ground state.", "The gap in r²SCAN+rVV10 is typically 20 to 30% too narrow, by our tests."], "structure": {"cell": {"a": 16.523, "b": 8.345, "c": 8.428}, "sites": [["Ba", "4a", 0, 0, 0], ["Ba", "16g", 0.1472, 0.1687, 0.3358], ["P", "8d", 0.1976, 0, 0], ["P", "8f", 0, 0.0976, 0.5962]], "relaxed_in": "r²SCAN+rVV10", "starting_structure": "a calculated one from the Materials Project"}, "values": {"mean_charges_e": {"Ba": 1.27, "P": -1.59}, "charges_of_unlike_sites_e": {"P1": -1.87, "P2": -1.32}, "mean_basin_volumes_Å3": {"Ba": 28.6, "P": 36.9}}, "ground_state": {"method": "r²SCAN+rVV10", "program": "our DFT code", "energy_above_hull_meV_per_atom": 0, "magnetic_order": "none"}, "run_times": {"this_property": ["Our DFT code, r²SCAN+rVV10 single point with Bader charges (18 atoms, 90 k-points): 12 s on 16 vCPUs (AMD EPYC)."]}}